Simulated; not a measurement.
{"material": "amorphous Ge₃₉Sn₈Te₅₃", "nominal_atomic_percent": {"Ge": 39.0, "Sn": 8.0, "Te": 53.0}, "how_its_cells_were_made": "A learned potential (a NEP) cooled 6 melts of about 100 atoms (starting temperature 1200 K) at 0.7 to 2.1 K/ps, under 0.3 GPa, and another, PET-MAD, annealed them. VASP, in r²SCAN+rVV10 without spin, then relaxed each glass's atoms and volume at 0 K. The melts were cooled under a load, which was chosen to bring six trial glasses near their measured densities. So fast a quench leaves more disorder than a real glass has, and the composition may really crystallise or unmix.", "cell": "Number 3 of 6. One cell's values scatter about the glass's.", "atoms_in_the_cell": {"Ge": 39, "Sn": 8, "Te": 53}, "structure": {"method": "A learned potential's quench, last relaxed in r²SCAN+rVV10 by our DFT code.", "cubic_cell_side_angstrom": 14.526, "positions_angstrom": {"Ge": [[2.04, 3.88, 8.1], [4.7, 14.1, 6.01], [12.12, 5.91, 14.04], [8.01, 9.67, 6.89], [2.35, 10.65, 4.03], [2.32, 7.69, 10.67], [2.68, 0.59, 4.15], [2.42, 11.9, 8.19], [8.93, 4.78, 8.41], [4.69, 0.99, 12.83], [6.12, 9.67, 10.49], [14.11, 0.22, 9.59], [10.02, 11.71, 10.42], [3.5, 6.13, 5.29], [3.53, 1.65, 9.03], [9.08, 9.31, 3.07], [12.85, 9.43, 13.0], [6.64, 7.55, 7.25], [14.51, 5.33, 5.03], [4.95, 2.45, 6.22], [12.82, 0.93, 2.91], [12.39, 3.36, 2.55], [12.3, 3.18, 10.97], [3.56, 13.78, 0.09], [3.62, 11.42, 13.61], [10.32, 12.74, 3.03], [12.33, 11.0, 2.84], [0.76, 1.07, 2.42], [0.33, 9.12, 11.37], [1.73, 7.4, 14.09], [6.47, 7.96, 14.4], [6.84, 5.78, 3.67], [7.26, 12.24, 13.69], [2.12, 7.63, 6.69], [13.63, 12.0, 10.02], [13.33, 9.56, 0.92], [9.06, 0.97, 9.16], [3.51, 8.9, 2.43], [2.27, 4.55, 3.67]], "Sn": [[5.11, 4.98, 11.89], [7.66, 2.32, 5.67], [0.79, 2.39, 13.18], [10.22, 8.37, 9.76], [13.33, 12.43, 6.14], [6.39, 3.64, 1.15], [9.88, 1.35, 13.51], [7.54, 14.01, 2.74]], "Te": [[13.75, 5.13, 12.12], [2.0, 0.65, 11.0], [10.72, 7.81, 12.87], [3.96, 8.28, 12.62], [12.21, 11.87, 12.37], [13.42, 9.36, 9.2], [5.41, 10.3, 1.13], [1.4, 9.93, 0.62], [11.26, 6.05, 8.49], [12.72, 1.06, 12.41], [2.29, 5.07, 10.7], [5.73, 2.4, 10.44], [0.96, 14.22, 0.15], [1.06, 2.84, 5.58], [11.94, 4.74, 4.7], [4.61, 4.9, 7.36], [9.85, 10.78, 1.08], [10.61, 10.3, 6.71], [4.09, 11.39, 5.96], [9.65, 3.15, 10.93], [11.59, 14.03, 1.06], [7.71, 5.12, 13.5], [4.39, 2.65, 3.57], [8.43, 7.12, 1.84], [5.27, 7.89, 4.46], [11.33, 8.81, 4.47], [3.47, 6.39, 1.41], [7.43, 13.97, 5.77], [8.54, 6.2, 5.82], [3.77, 3.41, 14.07], [4.55, 13.67, 8.65], [11.09, 13.66, 8.78], [0.58, 9.2, 5.35], [13.5, 2.79, 8.69], [0.33, 3.62, 1.51], [6.88, 0.97, 14.47], [11.82, 0.2, 5.16], [3.55, 8.76, 8.62], [10.59, 4.1, 0.68], [1.57, 11.48, 11.28], [0.29, 12.37, 3.51], [8.64, 2.26, 3.03], [7.85, 9.74, 12.65], [7.44, 11.42, 8.76], [13.32, 7.04, 1.57], [10.04, 2.57, 7.15], [8.74, 13.62, 11.84], [5.29, 12.47, 11.84], [4.26, 13.43, 2.6], [0.3, 6.04, 7.7], [7.35, 7.19, 9.86], [0.91, 14.09, 7.24], [7.33, 10.64, 4.46]]}}, "density": {"method": "The volume that VASP's r²SCAN+rVV10 gave after the learned potential's quench.", "known_error": "It was about 4% under the measured density in 32 chalcogenide glasses and films.", "g_per_cm3": 5.71}, "thermal_conductivity": {"method": "Calculated by the harmonic theory of Allen and Feldman, in r²SCAN+rVV10 without spin, by our plane-wave PAW DFT code. That relaxed the cell's atoms again at its volume, to 0.003 eV/Å, and found its force constants by perturbation theory, at 300 eV and Γ. They were interpolated to 4×4×4 wavevectors. The long-ranged forces of the Born charges are left out in this cell, where the filled and empty levels at that k-point, which may be a defect's, lie within 0.5 eV, and the levels there are smeared by 0.05 eV. A mode's diffusivity sums its couplings to the others by the heat flux, and we gave that sum's delta function a Gaussian's standard deviation of 0.3 meV, which is four spacings of the lower half of the modes. The modes have Bose–Einstein statistics, and the structure is frozen at every temperature. Anharmonicity, the long free paths of sound waves, any electrons' heat and a film's interfaces are left out.", "known_error": "It usually reads low, and it failed its check on changes. For about 35 chalcogenide glasses and films at room temperature, it gave a median of about 0.75 of the measured value, and 0.6 to 1.15 for eight in ten. Most bulk selenides read about 0.7, as did Ge₂Sb₂Te₅, the best-measured film, while one laboratory's films and two Te-rich glasses mostly read high. It followed the changes among bulk Ge–Ga–Se glasses, but among like tellurides it did worse than assuming none. Other temperatures are unchecked, and many such glasses soften or crystallise below 600 K.", "cautions": ["Some of these results are doubtful; see the notes after them."], "at_300_k_w_per_m_k": 0.185, "along_x_y_and_z_at_300_k_w_per_m_k": [0.183, 0.189, 0.183], "by_temperature_w_per_m_k": {"100 K": 0.174, "150 K": 0.18, "200 K": 0.183, "250 K": 0.184, "300 K": 0.185, "400 K": 0.186, "500 K": 0.186, "600 K": 0.186}, "notes_on_the_results": {"cautions": ["In this cell, some interpolated modes away from Γ are imaginary, and are left out."]}}, "notes_on_the_results": {"remarks": ["4 of the 6 melts showed Bragg peaks at first, and ended amorphous only when cooled again, faster."]}, "run_times": ["r²SCAN+rVV10 relaxation, perturbation theory and Allen–Feldman sums in our DFT code (100 atoms): 1,011 s on 16 vCPUs (AMD EPYC)."]}